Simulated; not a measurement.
{"formula": "Ca2AlSi", "space_group": "P2_1/m", "property": "orbital make-up of the electronic states", "method": {"name": "r²SCAN, with Löwdin's projections of the states", "program": "our DFT code", "known_error": "In our tests on 61 crystals, our DFT code and VASP agreed within 0.05 eV on a centre and 1 point on a share nine times in ten, but another choice of orbitals often changes a share by 10 to 60% of itself, and typically moves a centre by 0.1 eV, or by 0.3 for an early metal's d and 0.7 for a metal's p."}, "notes": ["Our DFT code projects the states on free atoms' orbitals, made orthogonal by Löwdin's method, and our own script averages over energy, so counts and shares are approximate.", "A shell's centre is the mean energy of the middle 80% of its filled states, over all its element's atoms, and its marks are the means around their 10% and 90% points. Its count includes its share of the bonds, so a formally empty shell has one too.", "Energies are from the Fermi level, and states are counted down to −17 eV. A shell may have gaps between its marks, so its centre is a mean and needn't be a level. Weight in a distant band can pull a mark far out, and the centre too.", "Densities of states are of both spins, and are converged to about 5%, except beside narrow peaks and in dips. Those at the Fermi level are averaged over about 0.1 eV, so beside a steep edge they take in its tail.", "The rest of the states lies in shells that aren't named, such as most elements' outer s, or in no orbital, as between the atoms. Most metals' empty p shells aren't projected on, so their neighbours' counts and shares take in part of that weight.", "The empty d shell of Ca is projected on for the shares, and not for the counts.", "The d shell of Ca is wide enough to take in part of the neighbours' states, so its weight at the Fermi level can be too high."], "structure": {"cell": {"a": 6.028, "b": 4.122, "c": 8.786, "beta": 106.98}, "sites": [["Ca", "2e", 0.2007, 0.25, 0.423], ["Ca", "2e", 0.7202, 0.25, 0.9345], ["Al", "2e", 0.6465, 0.25, 0.2816], ["Si", "2e", 0.1552, 0.25, 0.7842]], "relaxed_in": "r²SCAN", "starting_structure": "a calculated one from the Alexandria database"}, "values": {"filled_shells": {"Al 3p": {"electrons_per_atom": 2.9, "centre_eV": -1.76, "lower_mark_eV": -6.1, "upper_mark_eV": -0.2}, "Si 3p": {"electrons_per_atom": 3.7, "centre_eV": -2.11, "lower_mark_eV": -4.5, "upper_mark_eV": -0.7}}, "states_at_the_fermi_level_per_eV_per_atom": 0.41, "mean_states_per_eV_per_atom_in_ranges_from_the_fermi_level": {"−1.5 to 0 eV": 0.61, "−0.3 to 0 eV": 0.6, "0 to 0.3 eV": 0.3, "0 to 1.5 eV": 0.47}, "shares_at_the_fermi_level_percent": {"Ca 3d": 42, "Al 3p": 33, "Si 3p": 18, "the rest": 7}, "states_at_the_fermi_level_per_eV_per_atom_of_its_element": {"Ca 3d": 0.34, "Al 3p": 0.54, "Si 3p": 0.29}}, "ground_state": {"method": "r²SCAN", "program": "our DFT code", "energy_above_hull_meV_per_atom": 35, "magnetic_order": "none"}, "notes_on_the_results": {"notes": ["Within 1.5 eV of the Fermi level the density of states, per eV and atom and averaged over about 0.1 eV, is highest (0.82) at −1.30 eV. It stays above half of that from −2.58 to −0.73 eV, which reaches beyond those 1.5 eV. Within 1.5 eV of the Fermi level it is lowest (0.24) at +0.30 eV.", "The remaining notes are on the crystal's structure and ground state.", "Another structure of this formula, one built by analogy with a form of Ca₂GaSi, in space group Amm2, lies 14 meV per atom below the crystal."]}, "run_times": {"this_property": ["Our DFT code, r²SCAN single point with density of states, 2 runs (8 atoms, 270 k-points, 1,536-point k-mesh for the density of states): 24 to 32 s each on 16 vCPUs (Intel Xeon).", "Of these, the runs added for the analysis of the shells (methods run: r²SCAN) used 6.4 vCPU-minutes.", "Of these, the runs added for the analysis of the Fermi level (methods run: r²SCAN) used 8.5 vCPU-minutes.", "A calculation may also rest on runs that weren't added for it."]}}